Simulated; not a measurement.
{"formula": "Ni5B16", "space_group": "Pmma", "property": "optical response and colour of a metal", "method": {"name": "r²SCAN", "program": "dft", "known_error": "In our tests on 21 metals, its reflectance near 633 nm missed the measured one by 4 percentage points in the median, but by 19 to 28 in copper, TiN and AuAl₂, and in an earlier test by 38 in VN."}, "notes": ["The spectrum is that of independent particles, without local fields or spin–orbit coupling. The free electrons' damping isn't calculated, but taken as 0.1 eV. The transitions between bands are smeared by 0.1 eV, and their lifetimes, which would smooth peaks and dips, are left out.", "A reflectance is a flat surface's at normal incidence, and the colour is that of its mirror reflection in daylight. They and ε are means over polarisations. The film is free-standing and has that mean ε, and the sunlight is AM1.5G. The sphere is far smaller than the wavelength, and a value for a range is a mean over photon energy.", "The lowest plasmon is taken as the first energy at which ε₁ rises through zero with an ε₂ under 2, or under 5 if that zero is sharp. The strongest peak of energy loss can lie far higher. Over 8 eV ε₁ often grazes zero, so the plasmon can be many eV wide, and another zero could have counted. Its energy hasn't been tested against measurement."], "values": {"unscreened_plasma_energy_of_free_electrons_eV": 2.81, "least_unscreened_plasma_energy_over_polarisations_eV": 1.98, "polarisation_of_plasmon_and_onset": "along b", "lowest_plasmon_eV": 23.95, "interband_onset_eV": null, "reflectance_percent": {"450 nm": 42, "550 nm": 45, "633 nm": 48, "650 nm": 49}, "permittivity_at_633_nm": {"ε1": 1.6, "ε2": 15}, "interband_ε2": {"0.5 eV": 49, "0.75 eV": 32, "1 eV": 30, "1.25 eV": 31, "1.5 eV": 23, "2 eV": 15, "3 eV": 12, "5 eV": 8.1}, "colour_CIELAB": {"L*": 73, "a*": 0, "b*": 3, "C*": 3}, "sunlight_absorbed_by_an_opaque_piece_percent": 48, "daylight_through_a_10_nm_film_percent": 31, "width_of_hyperbolic_range_eV": 0.0, "absorption_of_a_small_sphere_in_water_um2_per_um3": {"400 to 700 nm": 16, "700 to 1350 nm": 5.6}, "mean_interband_ε2_from_800_to_2500_nm": 32}, "structure": {"cell": {"a": 19.187, "b": 2.922, "c": 5.493}, "sites": [["Ni", "2a", 0, 0, 0], ["Ni", "4i", 0.1508, 0, 0.4206], ["Ni", "4j", 0.1856, 0.5, 0.0432], ["B", "2e", 0.25, 0, 0.2172], ["B", "2f", 0.25, 0.5, 0.3806], ["B", "4i", 0.0669, 0, 0.6943], ["B", "4i", 0.1047, 0, 0.0163], ["B", "4i", 0.1614, 0, 0.7801], ["B", "4j", 0.0086, 0.5, 0.7034], ["B", "4j", 0.069, 0.5, 0.4941], ["B", "4j", 0.0782, 0.5, 0.1814], ["B", "4j", 0.2037, 0.5, 0.6664]], "relaxed_in": "r²SCAN", "starting_structure": "a guess, made by putting other elements into another crystal's structure, and relaxing or resizing it with learned potentials"}, "ground_state": {"method": "r²SCAN", "program": "dft", "energy_above_hull_meV_per_atom": 77, "magnetic_order": "none"}, "notes_on_the_results": {"notes": ["The free electrons' plasma energy is 2.81 eV (2.0 along a, 3.6 along b and 2.6 along c). The plasmon is given for light polarised along b, where the crystal conducts best. That polarisation's ε₁ first rises through zero at 0.75 eV, but with an ε₂ of 28 that is too damped to count as a plasmon. The lowest zero that is sharp, or has little loss, is the plasmon at 23.95 eV.", "For light polarised along b, the ε₂ of the transitions between bands is already over 1 at 0.3 eV, the lowest energy that is looked at, so no onset is given. A clear window, in which it stays under 1 just above the plasmon, is looked for only where the plasmon lies under 5 eV.", "At 633 nm, by axis, ε is 3.8 + 14i along a, −3.0 + 18i along b and 4.0 + 14i along c. Depending on the polarisation, it reflects 44% along a, 55% along b and 44% along c, a contrast of 11 points.", "The absorption of a small sphere of it in water has no strong, clear peak between 0.5 and 5 eV, but rises to 45 μm² per μm³ by 5 eV. The sphere's plasmon needs ε₁ near −3.5 and a small ε₂.", "From 1.24 eV to 2.46 eV, ε₁ is negative for one polarisation and positive for another, and that is the widest of several such stretches. But to count as hyperbolic it has to be larger in size than ε₂ in both, and no such range is 0.05 eV wide. Within that stretch it comes nearest at 2.12 eV, where ε is 5.9 + 14i along a, −3.3 + 14i along b and 5.6 + 14i along c."]}, "run_times": {"this_property": ["r²SCAN single point with independent-particle optics (42 atoms, 220 k-points, 110-point k-mesh for the optics, 307 bands, k·p interpolation between the k-points): 2.3 min on 16 vCPUs (AMD EPYC)."]}}